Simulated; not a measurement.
{"formula": "C10H8N4O3S", "space_group": "P2_1", "property": "electric field gradients and quadrupole couplings", "method": {"name": "r²SCAN+rVV10", "program": "dft", "known_error": "In our tests on 74 crystals, 83 quadrupole couplings of various elements lay typically 10% from the measured ones, and within 25% four times in five, though small ones can be far off."}, "notes": ["The gradients are for atoms at rest. Vzz is the tensor's principal value of largest size. A coupling is the size of eQVzz/h, for the isotope's tabulated quadrupole moment Q (Stone, IAEA, INDC(NDS)-0833, 2021). A site's number counts its element's sites in the structure's order.", "Our tests had no ²H, and no ¹⁴N in a molecule. Where water or a CH₃, NH₃ or NH₄ group turns, a measured coupling is an average, and can be far smaller.", "The remaining notes are on the crystal's structure and ground state.", "In a crystal of molecules, the gap in r²SCAN+rVV10 was typically 35 to 45% narrower than by G₀W₀ in our tests."], "caution": "Some of these results are doubtful; see the notes after them.", "structure": {"cell": {"a": 9.493, "b": 4.816, "c": 11.905, "beta": 105.6}, "sites": [["C", "2a", 0.0785, 0, 0.1655], ["C", "2a", 0.1024, 0.3168, 0.7998], ["C", "2a", 0.1376, 0.3829, 0.443], ["C", "2a", 0.1549, 0.2932, 0.3366], ["C", "2a", 0.2311, 0.586, 0.5032], ["C", "2a", 0.2659, 0.3981, 0.2907], ["C", "2a", 0.2855, 0.2969, 0.1793], ["C", "2a", 0.3403, 0.6982, 0.4581], ["C", "2a", 0.3586, 0.6037, 0.3531], ["C", "2a", 0.404, 0.3718, 0.8686], ["H", "2a", 0.0528, 0.2955, 0.4775], ["H", "2a", 0.1977, 0.0254, 0.0447], ["H", "2a", 0.2182, 0.6595, 0.5857], ["H", "2a", 0.3949, 0.4562, 0.9511], ["H", "2a", 0.3899, 0.5328, 0.8023], ["H", "2a", 0.4113, 0.8585, 0.5064], ["H", "2a", 0.445, 0.6821, 0.318], ["H", "2a", 0.5065, 0.2593, 0.8792], ["O", "2a", 0.2649, 0.9287, 0.9129], ["O", "2a", 0.2727, 0.0188, 0.7083], ["O", "2a", 0.3791, 0.3839, 0.135], ["N", "2a", 0.0259, 0.3199, 0.881], ["N", "2a", 0.0548, 0.4763, 0.7074], ["N", "2a", 0.0634, 0.0963, 0.2691], ["N", "2a", 0.1908, 0.0892, 0.1251], ["S", "2a", 0.2661, 0.1235, 0.8202]], "relaxed_in": "r²SCAN+rVV10", "starting_structure": "a measured one from the Crystallography Open Database"}, "values": {"sites": {"C1": {"Vzz_1e21_V_per_m2": -1.27, "asymmetry": 0.21}, "C2": {"Vzz_1e21_V_per_m2": -0.6, "asymmetry": 0.9}, "C3": {"Vzz_1e21_V_per_m2": 2.66, "asymmetry": 0.42}, "C4": {"Vzz_1e21_V_per_m2": -3.12, "asymmetry": 0.11}, "C5": {"Vzz_1e21_V_per_m2": 4.01, "asymmetry": 0.18}, "C6": {"Vzz_1e21_V_per_m2": 1.56, "asymmetry": 0.73}, "C7": {"Vzz_1e21_V_per_m2": 2.98, "asymmetry": 0.87}, "C8": {"Vzz_1e21_V_per_m2": 3.06, "asymmetry": 0.02}, "C9": {"Vzz_1e21_V_per_m2": 3.28, "asymmetry": 0.23}, "C10": {"Vzz_1e21_V_per_m2": 2.61, "asymmetry": 0.15}, "H1": {"Vzz_1e21_V_per_m2": 2.87, "asymmetry": 0.06, "isotope": "2H", "quadrupole_coupling_size_MHz": 0.198, "highest_NQR_line_MHz": 0.151}, "H2": {"Vzz_1e21_V_per_m2": 2.97, "asymmetry": 0.18, "isotope": "2H", "quadrupole_coupling_size_MHz": 0.206, "highest_NQR_line_MHz": 0.163}, "H3": {"Vzz_1e21_V_per_m2": 2.76, "asymmetry": 0.03, "isotope": "2H", "quadrupole_coupling_size_MHz": 0.191, "highest_NQR_line_MHz": 0.144}, "H4": {"Vzz_1e21_V_per_m2": 2.73, "asymmetry": 0.06, "isotope": "2H", "quadrupole_coupling_size_MHz": 0.188, "highest_NQR_line_MHz": 0.144}, "H5": {"Vzz_1e21_V_per_m2": 2.77, "asymmetry": 0.03, "isotope": "2H", "quadrupole_coupling_size_MHz": 0.191, "highest_NQR_line_MHz": 0.145}, "H6": {"Vzz_1e21_V_per_m2": 2.87, "asymmetry": 0.05, "isotope": "2H", "quadrupole_coupling_size_MHz": 0.199, "highest_NQR_line_MHz": 0.152}, "H7": {"Vzz_1e21_V_per_m2": 2.84, "asymmetry": 0.04, "isotope": "2H", "quadrupole_coupling_size_MHz": 0.196, "highest_NQR_line_MHz": 0.149}, "H8": {"Vzz_1e21_V_per_m2": 2.65, "asymmetry": 0.03, "isotope": "2H", "quadrupole_coupling_size_MHz": 0.183, "highest_NQR_line_MHz": 0.139}, "O1": {"Vzz_1e21_V_per_m2": 12.4, "asymmetry": 0.17, "isotope": "17O", "quadrupole_coupling_size_MHz": 7.65, "highest_NQR_line_MHz": 2.28}, "O2": {"Vzz_1e21_V_per_m2": 12.1, "asymmetry": 0.24, "isotope": "17O", "quadrupole_coupling_size_MHz": 7.46, "highest_NQR_line_MHz": 2.21}, "O3": {"Vzz_1e21_V_per_m2": -14.9, "asymmetry": 0.22, "isotope": "17O", "quadrupole_coupling_size_MHz": 9.25, "highest_NQR_line_MHz": 2.75}, "N1": {"Vzz_1e21_V_per_m2": -7.21, "asymmetry": 0.45, "Vzz_axis": "at 51° to its shortest bond (to C)", "isotope": "14N", "quadrupole_coupling_size_MHz": 3.56, "highest_NQR_line_MHz": 3.08}, "N2": {"Vzz_1e21_V_per_m2": 8.8, "asymmetry": 0.99, "isotope": "14N", "quadrupole_coupling_size_MHz": 4.35, "highest_NQR_line_MHz": 4.34}, "N3": {"Vzz_1e21_V_per_m2": -6.74, "asymmetry": 0.54, "Vzz_axis": "at 89° to its shortest bond (to N)", "isotope": "14N", "quadrupole_coupling_size_MHz": 3.33, "highest_NQR_line_MHz": 2.95}, "N4": {"Vzz_1e21_V_per_m2": -6.5, "asymmetry": 0.49, "Vzz_axis": "at 85° to the line to its nearest atom, an H", "isotope": "14N", "quadrupole_coupling_size_MHz": 3.21, "highest_NQR_line_MHz": 2.81}, "S": {"Vzz_1e21_V_per_m2": -3.12, "asymmetry": 0.94, "isotope": "33S", "quadrupole_coupling_size_MHz": 5.23, "highest_NQR_line_MHz": 2.97}}}, "ground_state": {"method": "r²SCAN+rVV10", "program": "dft", "energy_above_hull_meV_per_atom": 245, "magnetic_order": "none"}, "notes_on_the_results": {"notes": ["By Löwdin's projections, N1's p orbital along the axis of Vzz holds 1.57 electrons, and the two across it 1.18 each on average; N2's p orbital along the axis of Vzz holds 0.97 electrons, and the two across it 1.39 each on average; N3's p orbital along the axis of Vzz holds 1.47 electrons, and the two across it 1.14 each on average. These counts move charge from anions to cations, so they compare only between sites with like neighbours, and to about 0.03 electron. In our tests such counts followed large changes of a gradient, but not always those of about 10%.", "Where the asymmetry is near 1, Vzz's sign and axis say little."]}, "run_times": {"this_property": ["r²SCAN+rVV10 single point with electric field gradients (52 atoms, 80 k-points): 26 s on 16 vCPUs (AMD EPYC).", "r²SCAN+rVV10 single point (52 atoms, 80 k-points): 37 s on 16 vCPUs (AMD EPYC).", "Together these used 17 vCPU-minutes."]}}